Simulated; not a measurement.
{"formula": "Pb3Si2O7", "space_group": "R-3c", "property": "Bader charges", "method": {"name": "r²SCAN, with Bader's analysis of the density", "program": "our DFT code", "known_error": "In our tests on over 100 crystals, our DFT code's and VASP's mean charges of an element differed by 0.01 e in the median, and by about 0.3 e at most, in perchlorates, where our DFT code's match a calculation with all the electrons."}, "notes": ["Sites are numbered by element in the order of the structure's list, and are given only where an element's atoms differ by 0.05 e or more.", "A Bader charge is not an oxidation state: in a salt it's usually smaller, and in an alloy it also counts how the atoms share the space.", "Our own script averages the atoms' charges, and gives any maximum of the density on a bond between two like atoms of a non-metal or metalloid to those atoms.", "The values leave out spin–orbit coupling.", "The remaining notes are on the crystal's structure and ground state.", "The gap in r²SCAN is typically 20 to 30% too narrow, by our tests."], "structure": {"cell": {"a": 10.263, "c": 38.479}, "sites": [["Pb", "6a", 0, 0, 0.25], ["Pb", "12c", 0, 0, 0.1588], ["Pb", "36f", 0.0344, 0.2775, 0.4621], ["Si", "36f", 0.0037, 0.4026, 0.5485], ["O", "18e", 0.377, 0, 0.25], ["O", "36f", 0.0414, 0.1992, 0.2068], ["O", "36f", 0.0385, 0.468, 0.0591], ["O", "36f", 0.0359, 0.2645, 0.6502]], "relaxed_in": "r²SCAN", "starting_structure": "a measured one from the Crystallography Open Database"}, "values": {"mean_charges_e": {"Pb": 1.41, "Si": 3.3, "O": -1.55}, "charges_of_unlike_sites_e": {"Pb1": 1.44, "Pb2": 1.48, "Pb3": 1.39, "O1": -1.69, "O2": -1.52, "O3": -1.52, "O4": -1.55}, "mean_basin_volumes_Å3": {"Pb": 25.5, "Si": 2.8, "O": 15.7}}, "ground_state": {"method": "r²SCAN", "program": "our DFT code", "energy_above_hull_meV_per_atom": 0, "magnetic_order": "none"}, "run_times": {"this_property": ["Our DFT code, r²SCAN single point with Bader charges (72 atoms, 49 k-points): 42 s on 16 vCPUs (Intel Xeon)."]}}